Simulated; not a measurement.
{"formula": "Ba2PuS6", "space_group": "P4_2/nmc", "property": "band gap", "method": {"name": "HSE06, without phonons or spin–orbit coupling", "program": "dft", "known_error": "We have no test on such magnets, and in our tests on four magnetic dioxides of actinides HSE06 missed the measured gap by 0.3 eV on average."}, "notes": ["Whether the gap is direct is judged in the zone of the magnetic cell, which is twice as large as the crystal's primitive cell and folds its bands.", "HSE06 with spin–orbit coupling isn't set up here for magnets.", "Spin–orbit coupling, which is left out, splits a partly filled f shell, and may change this gap markedly.", "The remaining notes are on the crystal's structure and ground state.", "A partly filled 5f shell has several states in r²SCAN, and a calculation can end in one that is up to 0.1 eV per atom above the lowest, with another gap and another ranking of the magnetic orders.", "r²SCAN puts the filled 5f levels of plutonium too high and the empty ones too low, so the real gap may be much wider than r²SCAN's.", "r²SCAN+rVV10 can choose the wrong magnetic order, or give one to a crystal that really has none."], "caution": "The crystal's structure or ground state is in some doubt; see the notes after the results.", "structure": {"origin_choice": 2, "cell": {"a": 5.425, "c": 15.689}, "sites": [["Ba", "4c", 0.75, 0.25, 0.1171], ["Pu", "2a", 0.75, 0.25, 0.75], ["S", "4d", 0.25, 0.25, 0.2286], ["S", "8g", 0.25, 0.5594, 0.4166]], "relaxed_in": "r²SCAN+rVV10", "starting_structure": "a guess, made by putting other elements into another crystal's structure, and relaxing or resizing it with learned potentials"}, "values": {"band_gap_eV": 1.54, "gap_type": "indirect", "least_direct_gap_eV": 1.64, "band_gap_with_spin_orbit_eV": null}, "ground_state": {"method": "r²SCAN+rVV10", "program": "dft", "energy_above_hull_meV_per_atom": 0, "band_gap_eV": 0.73, "band_gap_with_spin_orbit_eV": 0.63, "magnetic_order": "antiferromagnetic"}, "notes_on_the_results": {"notes": ["The remaining notes are on the crystal's structure and ground state.", "The ground state's moments on plutonium are the spins alone, without the orbital moments that spin–orbit coupling brings. The real moments on plutonium, and their order, may be quite different, or they may vanish.", "In its magnetic order, a distortion strains the crystal by up to 0.7% and shifts atoms by up to 0.03 Å, which is averaged out in the structure that is given.", "The ground state's band edges weren't searched for again with spin–orbit coupling, so its gap with that may be too wide."]}, "run_times": {"this_property": ["HSE06 single point with band energies, 2 runs (36 atoms, 8 k-points, bands at 5 k-points, spin-polarised): 14 to 19 min each on 32 vCPUs (Intel Xeon).", "PBEsol+U single point, 2 runs (36 atoms, 4 k-points, spin-polarised): 33 to 37 s each on 4 vCPUs (Intel Xeon).", "PBEsol+U search for the lowest filling of the orbitals (36 atoms, 4 k-points, spin-polarised, light settings): 6.0 min on 4 vCPUs (Intel Xeon).", "Together these used 18 vCPU-hours."]}}